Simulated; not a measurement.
{"formula": "Cs2KUCl6", "space_group": "Fm-3m", "property": "electric field gradients and quadrupole couplings", "method": {"name": "r²SCAN+U (U = 1 eV on uranium)", "program": "dft", "known_error": "In our tests on 74 crystals, none a known magnet or with a U, 83 quadrupole couplings lay typically 10% from the measured ones, but small ones can be far off, and in four salts with nearly degenerate d orbitals Fe's Mössbauer splittings were mostly 1.6 to 3 times too large."}, "notes": ["The gradients are for atoms at rest. Vzz is the tensor's principal value of largest size. A coupling is the size of eQVzz/h, for the isotope's tabulated quadrupole moment Q (Stone, IAEA, INDC(NDS)-0833, 2021).", "Spin–orbit coupling is left out, which can move the gradients at and beside U. In our tests it moved some heavy elements' by next to nothing, and Bi's in Bi₂Se₃ by over half.", "The gradients are those of the magnetic state, whose order, uneven filling of the orbitals or slight distortion can give a site a gradient or an asymmetry that the structure's symmetry forbids. Where it makes a site's atoms differ, the largest is given. An NQR line leaves out the hyperfine field of that order, which would split it.", "The remaining notes are on the crystal's structure and ground state.", "The ground state's moments on uranium are the spins alone, without the orbital moments that spin–orbit coupling brings. The real moments on uranium, and their order, may be quite different, or they may vanish.", "In our tests on UO₂, CeO₂ and CeF₃, the gap in r²SCAN+U was about 1 to 3 eV too narrow (against the measured gaps in Chen and Kaltsoyannis, J. Phys. Chem. C 126, 11426, 2022; Lukens et al., Chemical Science, 2023; and Itoh et al., Journal of Luminescence, 2009).", "With spin–orbit coupling a gap in r²SCAN+U is usually too narrow, so it needn't be nearer the real one than the gap without.", "r²SCAN+U can choose the wrong magnetic order, or give one to a crystal that really has none."], "caution": "The crystal's structure or ground state is in some doubt; see the notes after the results.", "structure": {"cell": {"a": 11.435}, "sites": [["Cs", "8c", 0.25, 0.25, 0.25], ["K", "4a", 0, 0, 0], ["U", "4b", 0.5, 0.5, 0.5], ["Cl", "24e", 0.2598, 0, 0]], "relaxed_in": "r²SCAN+U (U = 1 eV on uranium)", "starting_structure": "a calculated one from the Alexandria database"}, "values": {"sites": {"Cs": {"Vzz_1e21_V_per_m2": 0.0}, "K": {"Vzz_1e21_V_per_m2": 0.0}, "U": {"Vzz_1e21_V_per_m2": 0.0}, "Cl": {"Vzz_1e21_V_per_m2": 1.44, "asymmetry": 0.0, "Vzz_axis": "along ⟨100⟩ (along its bonds to K and U)", "isotope": "35Cl", "quadrupole_coupling_size_MHz": 2.85, "highest_NQR_line_MHz": 1.42}}}, "ground_state": {"method": "r²SCAN+U", "program": "dft", "energy_above_hull_meV_per_atom": 21, "magnetic_order": "ferromagnetic", "kind_of_order_is_decided_in_this_method": false}, "notes_on_the_results": {"notes": ["Among the atoms of Cl, Vzz lies along 3 different directions.", "By Löwdin's projections, Cl's p orbital along the axis of Vzz holds 1.81 electrons, and the two across it 1.86 each on average. These counts move charge from anions to cations, so they compare only between sites with like neighbours, and to about 0.03 electron. In our tests an imbalance of under 0.2 electron followed the gradient poorly.", "The remaining notes are on the crystal's structure and ground state.", "The magnetic order is undecided, since the lowest states are too close to rank with confidence. The spins lie 8.1 Å or more apart and hardly couple, so they would be paramagnetic at all but the lowest temperatures.", "The electrons with a U may settle in several states, and this is the lowest that a search found in this cell."]}, "run_times": {"this_property": ["r²SCAN+U single point with electric field gradients (10 atoms, 128 k-points, spin-polarised): 28 s on 4 vCPUs (Intel Xeon).", "r²SCAN+U single point (10 atoms, 128 k-points, spin-polarised): 47 s on 4 vCPUs (Intel Xeon).", "Together these used 5.0 vCPU-minutes."]}}